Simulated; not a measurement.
{"material": "amorphous Sn₆₉Al₃₁ oxide", "family": "amorphous oxide semiconductors", "design": {"base": "Sn", "second": "Al", "second_percent": 31, "third": null, "third_percent": 0, "fourth": null, "fourth_percent": 0}, "nominal_atomic_percent": {"Al": 10.9, "O": 64.85, "Sn": 24.25}, "method": "One cell of this glass, which learned potentials quenched from the melt and DFT then relaxed. One cell's values scatter about the glass's. Springs kept the hot anions from pairing. So fast a quench leaves more disorder than a real glass has, and the composition may really crystallise or unmix. VASP then calculated the cells in r²SCAN+rVV10 at one k-point, without spin. A cell counts as relaxed if no force is over 0.15 eV/Å. A learned potential proposes how the ions follow a strain or a field, and directions in which it slides are pinned. That can leave one cell's modulus a fifth too high. The moduli are Voigt's averages, an upper bound. Neighbours are counted within 1.32 times the cation's usual distance to its three nearest anions, and their means are over the cations. The mean bond length averages each kind of bond's median. The formation energy is from the elements' crystals and molecules, whose runs had their own cutoff and k-meshes, with no correction. The electrons' responses are plain r²SCAN's. The spectrum is of independent electrons on a finer mesh, with the empty bands raised by HSE06's shift. Tauc's line is fitted where α is 30,000 to 200,000 per cm, and no gap is given where it ends well below the cells' lowest transitions. The index is at 633 nm, from ε∞ in a finite field, with that spectrum's dispersion.", "check_against_measurements": {"summary": "Against measurements on dense films and bulk glasses of oxides and oxynitrides, this method's mean error, and its root-mean-square error in a change, were: density 1% low and 5% (45 cases); Young's modulus 18% low and 21% (29 cases); index 1% high and 3% (34 cases); dielectric constant κ 3% low and 37% (76 cases); Tauc gap 13% low and 23% (31 cases, and 1 with no value). Over amorphous materials of all sorts, they were 1% high and 2% for 50 bond lengths, and 1% high and 13% for 53 coordination numbers. No formation energy or thermal conductivity was compared.", "properties": {"density": {"bar": "met", "least_change_taken_as_resolved": "12%"}, "Young's modulus": {"bar": "missed, with an error in a change of 21% (23% among films), against a bar of 11% and 64% for predicting no change", "least_change_taken_as_resolved": "26%"}, "refractive index": {"bar": "missed, with an error in a change of 4.1% among films, against a bar of 3.5% and 19% for predicting no change", "least_change_taken_as_resolved": "7%"}, "dielectric constant κ": {"bar": "missed, with an error in a change of 37% (45% among films), against a bar of 15% and 90% for predicting no change", "least_change_taken_as_resolved": "57%"}, "mean bond length": {"bar": "missed, with an error in a change of 2.7% among films, against a bar of 2% and 22% for predicting no change", "least_change_taken_as_resolved": "4%"}, "mean coordination number": {"bar": "missed, with an error in a change of 13% (15% among films), against a bar of 10% and 69% for predicting no change", "least_change_taken_as_resolved": "17%"}}}, "atoms_in_the_cell": {"Al": 12, "O": 66, "Sn": 24}, "density_g_per_cm3": 5.963, "youngs_modulus_gpa": 143.069, "mean_coordination": 5.667, "mean_bond_length_angstrom": 2.008, "formation_energy_ev_per_atom": -2.169, "static_dielectric_constant": 16.352, "refractive_index": 2.003, "tauc_gap_ev": 2.525, "bulk_modulus_gpa": 130.167, "shear_modulus_gpa": 54.324, "electronic_dielectric_constant": 3.842, "hse06_gap_between_levels_at_gamma_ev": 2.284, "failures": [], "structure_from_the_learned_potential": {"cubic_cell_side_angstrom": 10.563, "positions_angstrom": {"Al": [[1.551, 0.173, 1.08], [6.912, 10.195, 5.368], [6.81, 7.237, 10.391], [0.414, 9.823, 3.418], [5.57, 9.213, 8.74], [1.527, 5.451, 6.738], [1.876, 2.177, 5.894], [0.198, 9.574, 8.963], [8.253, 8.653, 7.874], [4.757, 1.092, 6.968], [10.336, 6.96, 3.911], [7.023, 2.807, 5.253]], "O": [[5.7, 7.441, 4.567], [0.622, 7.889, 9.426], [4.593, 0.133, 8.443], [3.079, 1.642, 7.188], [5.736, 2.557, 6.596], [8.796, 6.897, 0.232], [3.841, 2.325, 10.025], [4.713, 4.293, 8.303], [7.05, 8.3, 1.382], [0.312, 8.572, 4.675], [7.066, 10.162, 8.26], [1.606, 7.224, 6.926], [1.521, 1.897, 1.301], [4.413, 8.121, 7.805], [5.732, 4.14, 4.693], [2.863, 7.593, 0.354], [1.602, 4.411, 2.749], [5.258, 8.287, 10.26], [6.623, 3.455, 1.557], [6.747, 5.459, 10.32], [7.861, 1.068, 5.934], [0.888, 0.309, 9.913], [9.039, 9.357, 9.618], [7.02, 5.835, 2.523], [2.007, 9.534, 8.154], [6.703, 2.492, 9.728], [8.566, 3.831, 5.081], [4.776, 0.586, 2.312], [7.245, 8.692, 6.3], [1.182, 0.377, 5.762], [6.651, 5.507, 6.906], [3.277, 1.837, 4.607], [9.927, 9.596, 7.268], [8.349, 3.877, 7.713], [5.21, 0.055, 5.585], [0.237, 5.532, 5.244], [2.021, 10.531, 3.021], [6.025, 0.285, 0.214], [0.871, 2.534, 4.352], [9.756, 0.447, 4.012], [3.118, 10.31, 0.279], [7.282, 9.765, 3.714], [2.601, 5.618, 8.301], [6.862, 7.749, 8.647], [9.277, 1.364, 8.646], [1.146, 5.341, 10.526], [1.525, 2.792, 9.081], [0.114, 4.964, 7.81], [9.768, 5.586, 2.654], [9.108, 6.962, 7.779], [1.664, 7.05, 3.19], [4.208, 3.061, 2.3], [8.537, 0.369, 1.081], [8.634, 6.786, 4.836], [3.158, 8.958, 5.224], [3.796, 4.957, 0.547], [3.992, 6.175, 5.888], [9.273, 4.324, 10.122], [9.147, 3.022, 2.378], [4.008, 5.912, 2.845], [4.226, 8.763, 2.911], [2.462, 3.984, 6.128], [0.192, 2.452, 6.756], [9.296, 8.108, 2.852], [6.764, 1.895, 3.781], [0.275, 9.605, 1.628]], "Sn": [[8.286, 1.171, 2.871], [2.307, 5.973, 1.519], [2.342, 2.568, 2.896], [1.422, 9.029, 6.254], [10.16, 6.17, 9.451], [10.302, 4.031, 3.782], [5.745, 7.25, 6.584], [9.071, 8.838, 1.021], [5.439, 4.576, 2.757], [5.268, 2.069, 0.838], [3.839, 10.524, 4.005], [2.895, 4.139, 9.615], [7.378, 7.702, 3.455], [2.638, 7.563, 8.914], [4.723, 9.467, 1.141], [10.154, 3.123, 8.604], [8.809, 5.466, 6.377], [7.751, 0.74, 9.727], [4.465, 4.224, 6.285], [2.718, 0.857, 9.091], [9.797, 0.819, 6.166], [6.67, 4.248, 8.739], [3.559, 7.286, 4.159], [8.339, 4.741, 1.334]]}}, "structure_relaxed_by_dft": {"cubic_cell_side_angstrom": 10.56, "positions_angstrom": {"Al": [[1.546, 0.175, 1.076], [6.911, 10.182, 5.371], [6.8, 7.229, 10.385], [0.41, 9.842, 3.424], [5.569, 9.216, 8.735], [1.529, 5.456, 6.739], [1.875, 2.18, 5.893], [0.199, 9.572, 8.96], [8.256, 8.644, 7.872], [4.762, 1.094, 6.969], [10.34, 6.962, 3.905], [7.021, 2.8, 5.254]], "O": [[5.697, 7.434, 4.565], [0.625, 7.89, 9.425], [4.586, 0.129, 8.436], [3.08, 1.639, 7.181], [5.744, 2.554, 6.603], [8.788, 6.908, 0.224], [3.85, 2.323, 10.021], [4.712, 4.295, 8.298], [7.034, 8.294, 1.378], [0.309, 8.578, 4.666], [7.065, 10.162, 8.242], [1.603, 7.225, 6.916], [1.531, 1.905, 1.288], [4.415, 8.117, 7.801], [5.723, 4.132, 4.696], [2.858, 7.602, 0.377], [1.613, 4.409, 2.752], [5.244, 8.274, 10.245], [6.626, 3.441, 1.544], [6.756, 5.45, 10.314], [7.851, 1.07, 5.918], [0.879, 0.316, 9.91], [9.035, 9.358, 9.61], [7.018, 5.823, 2.528], [2.003, 9.537, 8.155], [6.706, 2.486, 9.718], [8.563, 3.823, 5.081], [4.784, 0.576, 2.311], [7.243, 8.683, 6.3], [1.172, 0.382, 5.765], [6.657, 5.505, 6.901], [3.278, 1.839, 4.612], [9.919, 9.587, 7.267], [8.359, 3.883, 7.716], [5.211, 0.058, 5.584], [0.234, 5.532, 5.246], [2.021, 10.535, 3.017], [6.018, 0.264, 0.196], [0.872, 2.53, 4.35], [9.744, 0.458, 4.016], [3.114, 10.309, 0.279], [7.279, 9.758, 3.715], [2.607, 5.63, 8.303], [6.864, 7.75, 8.647], [9.267, 1.367, 8.615], [1.147, 5.346, 10.535], [1.535, 2.791, 9.071], [0.128, 4.968, 7.818], [9.77, 5.582, 2.645], [9.107, 6.958, 7.78], [1.665, 7.047, 3.203], [4.203, 3.055, 2.293], [8.513, 0.367, 1.076], [8.632, 6.785, 4.833], [3.152, 8.963, 5.225], [3.806, 4.966, 0.544], [3.986, 6.17, 5.889], [9.283, 4.316, 10.134], [9.145, 3.013, 2.378], [4.019, 5.908, 2.851], [4.218, 8.753, 2.916], [2.456, 3.985, 6.129], [0.193, 2.467, 6.756], [9.289, 8.096, 2.841], [6.746, 1.916, 3.767], [0.259, 9.623, 1.635]], "Sn": [[8.267, 1.17, 2.87], [2.317, 5.968, 1.53], [2.34, 2.56, 2.894], [1.414, 9.03, 6.253], [10.162, 6.17, 9.455], [10.3, 4.027, 3.781], [5.746, 7.241, 6.58], [9.058, 8.84, 1.017], [5.442, 4.557, 2.759], [5.267, 2.05, 0.842], [3.84, 10.524, 4.004], [2.907, 4.139, 9.609], [7.375, 7.695, 3.455], [2.65, 7.571, 8.921], [4.713, 9.445, 1.141], [10.159, 3.126, 8.611], [8.819, 5.465, 6.372], [7.749, 0.737, 9.713], [4.459, 4.217, 6.282], [2.715, 0.865, 9.088], [9.785, 0.831, 6.189], [6.671, 4.24, 8.731], [3.557, 7.282, 4.166], [8.336, 4.729, 1.338]]}}, "run_times": ["melt and quench on the learned potential PET-MAD-S 1.6 (with VASP's single points, to correct its pressure), 6 runs (97 to 102 atoms): 2,251 to 4,999 s each on 16 vCPUs (AMD EPYC).", "r²SCAN+rVV10 relaxation in VASP, 6 runs (97 to 102 atoms): 300 to 954 s each on 16 vCPUs (AMD EPYC, Intel Xeon).", "r²SCAN response to a field in VASP, 4 runs (97 to 102 atoms): 1,038 to 2,095 s each on 16 vCPUs (AMD EPYC, Intel Xeon).", "r²SCAN+rVV10 force constants in VASP, 4 runs (97 to 102 atoms): 511 to 696 s each on 16 vCPUs (AMD EPYC, Intel Xeon).", "r²SCAN+rVV10 elastic constants in VASP, 6 runs (97 to 102 atoms): 827 to 1,755 s each on 16 vCPUs (AMD EPYC, Intel Xeon).", "HSE06 levels in VASP, 4 runs (97 to 102 atoms): 192 to 371 s each on 16 vCPUs (AMD EPYC, Intel Xeon).", "r²SCAN optical spectrum in VASP, 4 runs (97 to 102 atoms): 1,087 to 1,959 s each on 16 vCPUs (AMD EPYC)."]}